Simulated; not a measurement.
{"formula": "NaCoNiAs2", "space_group": "I-4m2", "property": "relaxed structure and formation energy", "method": {"name": "r²SCAN", "program": "dft", "known_error": "On magnetic metals in our tests, it missed measured formation enthalpies by 0.08 eV per atom and volumes by 2% on average. Its competing phases and elements may have used any of our builds. Put on one zero, their energies agreed within 0.13 meV per atom in nine of ten, but about one magnetic run in fifty ended in another state."}, "notes": ["A learned potential took the relaxation's first steps, and DFT finished it. No distortion of lower symmetry was looked for, except any that an order of spins or orbitals brings, so the crystal may be unstable against one.", "The hull is built from a list of measured and predicted phases of these elements, in the same method. Most of those were relaxed by a learned potential and then loosely by DFT, which in a few left the potential's cell as it was.", "In our tests the cohesive energies of 22 transition metals missed by 0.4 eV per atom on average, and a compound carries its elements' errors in proportion.", "The states at the Fermi level are averaged over about 0.1 eV.", "Our list of phases has no other structure of this formula, so none was compared.", "r²SCAN puts the magnetic metals Cr, Fe and Co too low in energy beside many of their compounds, so one that has been made can seem unstable, most of all where that element is among its competing phases. In our tests, the formation energies of CoSb, Co₂P, Zr₂Co, HfCo₂, FeGe, FeSi and Cr₃Si lay about 0.1 to 0.2 eV per atom above measured ones, but those of Pt's alloys with Cr or Fe (CrPt₃, FePt, FePt₃ and Fe₃Pt) lay about as far below.", "r²SCAN can give a metal moments that are too large, or that the real one lacks, and can choose the wrong order."], "caution": "Some of these results are doubtful; see the notes after them.", "values": {"formation_energy_eV_per_atom": -0.349, "energy_above_hull_meV_per_atom": 2, "cohesive_energy_eV_per_atom": 3.59, "band_gap_eV": 0.0, "states_at_fermi_level_per_eV_per_atom": 0.52, "unenhanced_sommerfeld_coefficient_mJ_per_K2_per_mol_of_atoms": 1.22, "density_g_per_cm3": 5.96, "volume_Å3_per_atom": 16.18, "magnetic_order": "antiferromagnetic", "kind_of_order_is_decided_in_this_method": false, "net_moment_μB_per_formula_unit": 0.0, "dimensions_of_bonding": 3, "is_polar": false, "nearest_neighbours_Å": {"Co–As": 2.33, "Ni–As": 2.33, "Na–As": 3.11}, "neighbours": {"Na": "8 As at 3.11 Å [distorted NaAs₈ cube]", "Co": "4 As at 2.33 Å and 4 Ni at 2.79 Å [CoAs₄ tetrahedron, angles 106 to 116°]", "Ni": "4 As at 2.33 Å and 4 Co at 2.79 Å [NiAs₄ tetrahedron, angles 106 to 116°]", "As": "2 Co at 2.33 Å, 2 Ni at 2.33 Å, 1 As at 2.72 Å and 4 Na at 3.11 Å"}, "shortest_distances_of_other_pairs_Å": {"Na–Co": 3.26, "Na–Ni": 3.26, "Na–Na": 3.95, "Co–Co": 3.95, "Ni–Ni": 3.95}, "lowest_mixture_of_other_formulas": [{"formula": "NaCo2As2", "space_group": "I4/mmm", "share_of_atoms": 0.467, "formation_energy_eV_per_atom": -0.303, "structure_is_by_analogy": true}, {"formula": "NaNi5As3", "space_group": "Cmcm", "share_of_atoms": 0.36, "formation_energy_eV_per_atom": -0.361, "structure_is_from": "Alexandria"}, {"formula": "NaAs", "space_group": "P2_1/c", "share_of_atoms": 0.133, "formation_energy_eV_per_atom": -0.516, "structure_is_from": "the Materials Project"}, {"formula": "CoAs2", "space_group": "P2_1/c", "share_of_atoms": 0.04, "formation_energy_eV_per_atom": -0.277, "structure_is_from": "the Materials Project"}], "energy_above_that_mixture_meV_per_atom": 2}, "structure": {"cell": {"a": 3.948, "c": 10.383}, "sites": [["Na", "2a", 0, 0, 0], ["Co", "2c", 0, 0.5, 0.25], ["Ni", "2d", 0, 0.5, 0.75], ["As", "4e", 0, 0, 0.3688]], "relaxed_in": "r²SCAN", "before_relaxation": {"source": "a calculated one from the Alexandria database", "space_group": "I-4m2", "cell": {"a": 3.975, "c": 10.498}, "sites": [["Na", "2a", 0, 0, 0], ["Co", "2c", 0, 0.5, 0.25], ["Ni", "2d", 0, 0.5, 0.75], ["As", "4e", 0, 0, 0.3679]]}}, "notes_on_the_results": {"notes": ["Through its 8 As, Na shares faces with 4 Na, edges with 4 Na, 4 Co and 4 Ni, and corners with 8 Co and 8 Ni. Through its 4 As, Co shares edges with 4 Na and 4 Ni, and corners with 8 Na and 4 Co (Co–As–Co 116°). Through its 4 As, Ni shares edges with 4 Na and 4 Co, and corners with 8 Na and 4 Ni (Ni–As–Ni 116°).", "The formation energy is relative to bcc Na, ferromagnetic fcc Co (lower in r²SCAN than its usual form), ferromagnetic fcc Ni and black As (not its usual form).", "The magnetic order is undecided, since the lowest states are too close to rank with confidence."]}, "run_times": {"relaxation_and_ground_state": ["The learned potential PET-OMat, first guess at the structure, which DFT may not use (5 atoms): 8 s on 4 vCPUs (AMD EPYC).", "r²SCAN single point, 11 runs: from 8 s (5 atoms, 128 k-points, spin-polarised) to 56 s (5 atoms, 1,200 k-points, spin-polarised) on 4 vCPUs (Intel Xeon), summing to 4.5 min.", "r²SCAN single point, 3 runs (spin-polarised): from 24 s (10 atoms, 288 k-points, light settings) to 36 s (20 atoms, 128 k-points, light settings) on 16 vCPUs (Intel Xeon), summing to 89 s.", "r²SCAN relaxation (5 atoms, 512 k-points, spin-polarised, 5 steps): 37 s on 4 vCPUs (Intel Xeon).", "r²SCAN relaxation (10 atoms, 256 k-points, spin-polarised, 5 steps): 29 s on 16 vCPUs (Intel Xeon).", "r²SCAN single point with band energies (10 atoms, 600 k-points, bands at 254 k-points, spin-polarised): 51 s on 16 vCPUs (Intel Xeon).", "Together these used 66 vCPU-minutes."]}}